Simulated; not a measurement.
{"formula": "Cr3Rh13", "space_group": "Amm2", "property": "relaxed structure and formation energy", "method": {"name": "r²SCAN", "program": "dft", "known_error": "On magnetic metals in our tests, it missed measured formation enthalpies by 0.08 eV per atom and volumes by 2% on average. Its competing phases and elements may have used any of our builds. Put on one zero, their energies agreed within 0.13 meV per atom in nine of ten, but about one magnetic run in fifty ended in another state."}, "notes": ["A learned potential took the relaxation's first steps, and DFT finished it. No distortion of lower symmetry was looked for, except any that an order of spins or orbitals brings, so the crystal may be unstable against one.", "The hull is built from a list of measured and predicted phases of these elements, in the same method. Most of those were relaxed by a learned potential and then loosely by DFT, which in a few left the potential's cell as it was.", "In our tests the cohesive energies of 22 transition metals missed by 0.4 eV per atom on average, and a compound carries its elements' errors in proportion.", "The states at the Fermi level are averaged over about 0.1 eV.", "A label such as Cr1 counts that element's sites, in the structure's order.", "The formation energy is relative to antiferromagnetic bcc Cr and fcc Rh.", "Our list of phases has no other structure of this formula, so none was compared.", "r²SCAN puts the magnetic metals Cr, Fe and Co too low in energy beside many of their compounds, so one that has been made can seem unstable, most of all where that element is among its competing phases. In our tests, the formation energies of CoSb, Co₂P, Zr₂Co, HfCo₂, FeGe, FeSi and Cr₃Si lay about 0.1 to 0.2 eV per atom above measured ones, but those of Pt's alloys with Cr or Fe (CrPt₃, FePt, FePt₃ and Fe₃Pt) lay about as far below.", "r²SCAN can give a metal moments that are too large, or that the real one lacks, and can choose the wrong order."], "structure": {"cell": {"a": 7.607, "b": 7.557, "c": 7.586}, "sites": [["Cr", "2a", 0, 0, 0], ["Cr", "4c", 0.2532, 0, 0.2586], ["Rh", "2a", 0, 0, 0.5059], ["Rh", "2b", 0.5, 0, 0.0078], ["Rh", "2b", 0.5, 0, 0.5041], ["Rh", "4c", 0.2482, 0, 0.7569], ["Rh", "4d", 0, 0.2464, 0.2544], ["Rh", "4e", 0.5, 0.2492, 0.2568], ["Rh", "8f", 0.2492, 0.2484, 0.0067]], "relaxed_in": "r²SCAN", "before_relaxation": {"source": "a calculated one from the Alexandria database", "space_group": "Amm2", "cell": {"a": 7.642, "b": 7.587, "c": 7.652}, "sites": [["Cr", "2a", 0, 0, 0], ["Cr", "4c", 0.2578, 0, 0.2632], ["Rh", "2a", 0, 0, 0.5061], ["Rh", "2b", 0.5, 0, 0.0137], ["Rh", "2b", 0.5, 0, 0.5032], ["Rh", "4c", 0.2422, 0, 0.762], ["Rh", "4d", 0, 0.2364, 0.2543], ["Rh", "4e", 0.5, 0.2498, 0.2598], ["Rh", "8f", 0.2476, 0.2458, 0.0104]]}}, "values": {"formation_energy_eV_per_atom": -0.093, "energy_above_hull_meV_per_atom": 23, "cohesive_energy_eV_per_atom": 5.17, "band_gap_eV": 0.0, "states_at_fermi_level_per_eV_per_atom": 0.94, "unenhanced_sommerfeld_coefficient_mJ_per_K2_per_mol_of_atoms": 2.22, "density_g_per_cm3": 11.38, "volume_Å3_per_atom": 13.63, "magnetic_order": "antiferromagnetic", "kind_of_order_is_decided_in_this_method": true, "net_moment_μB_per_formula_unit": 0.0, "dimensions_of_bonding": 3, "is_polar": true, "nearest_neighbours_Å": {"Cr–Rh": 2.64, "Rh–Rh": 2.66}, "neighbours": {"Cr1": "10 Rh (2 at 2.64, 6 at 2.67 and 2 at 2.68 Å) and 2 Cr at 2.75 Å [cuboctahedron]", "Cr2": "11 Rh at 2.64 to 2.69 Å and 1 Cr at 2.75 Å [cuboctahedron]", "Rh1, Rh2, Rh3 and Rh6": "10 Rh at 2.66 to 2.71 Å and 2 Cr at 2.64 to 2.69 Å [cuboctahedron]", "Rh4": "1 Cr at 2.64 Å and 11 Rh at 2.67 to 2.71 Å [cuboctahedron]", "Rh5": "8 Rh (3 at 2.67 and 5 at 2.69 Å) and 4 Cr (1 at 2.67 and 3 at 2.68 Å) [cuboctahedron]", "Rh7": "9 Rh (2 at 2.67, 2 at 2.68 and 5 at 2.69 Å) and 3 Cr (1 at 2.67 and 2 at 2.68 Å) [cuboctahedron]"}, "lowest_mixture_of_other_formulas": [{"formula": "CrRh3", "space_group": "Pm-3m", "share_of_atoms": 0.75, "formation_energy_eV_per_atom": -0.155, "structure_is_from": "the Materials Project"}, {"formula": "Rh", "share_of_atoms": 0.25}], "energy_above_that_mixture_meV_per_atom": 23}, "run_times": {"relaxation_and_ground_state": ["The learned potential PET-OMat, first guess at the structure, which DFT may not use (16 atoms): 8 s on 4 vCPUs (AMD EPYC).", "r²SCAN single point (16 atoms, 36 k-points, spin-polarised): 3.4 min on 4 vCPUs (Intel Xeon Platinum 8259CL).", "r²SCAN single point (16 atoms, 150 k-points, spin-polarised, light settings): 51 s on 16 vCPUs (Intel Xeon).", "r²SCAN relaxation (16 atoms, 192 k-points, spin-polarised, 5 steps): 5 s on one H100 GPU.", "r²SCAN relaxation, 2 runs (spin-polarised): 80 s (32 atoms, 100 k-points, 5 steps) and 2.1 min (16 atoms, 392 k-points, 4 steps) on 16 vCPUs.", "r²SCAN single point, 13 runs: from 18 s (16 atoms, 150 k-points, light settings) to 11 min (16 atoms, 392 k-points, spin-polarised) on 4 vCPUs, summing to 41 min.", "r²SCAN single point, 6 runs (spin-polarised, light settings): from 9 s (16 atoms, 150 k-points) to 2.1 min (32 atoms, 128 k-points) on 16 vCPUs, summing to 5.5 min.", "r²SCAN single point with band energies (32 atoms, 196 k-points, bands at 102 k-points, spin-polarised): 4.6 min on 16 vCPUs (Intel Xeon).", "Together these used 6.8 vCPU-hours and 5 s of an H100."]}}